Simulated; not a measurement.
{"material": "amorphous Zn₃₉In₃₇Hf₂₄ oxide", "family": "amorphous oxide semiconductors", "design": {"base": "In", "second": "Zn", "second_percent": 39, "third": "Hf", "third_percent": 24, "fourth": null, "fourth_percent": 0}, "nominal_atomic_percent": {"Hf": 9.9, "In": 15.26, "O": 58.76, "Zn": 16.08}, "method": "One cell of this glass, which learned potentials quenched from the melt and DFT then relaxed. One cell's values scatter about the glass's. Springs kept the hot anions from pairing. So fast a quench leaves more disorder than a real glass has, and the composition may really crystallise or unmix. VASP then calculated the cells in r²SCAN+rVV10 at one k-point, without spin. A cell counts as relaxed if no force is over 0.15 eV/Å. A learned potential proposes how the ions follow a strain or a field, and directions in which it slides are pinned. That can leave one cell's modulus a fifth too high. The moduli are Voigt's averages, an upper bound. Neighbours are counted within 1.32 times the cation's usual distance to its three nearest anions, and their means are over the cations. The mean bond length averages each kind of bond's median. The formation energy is from the elements' crystals and molecules, whose runs had their own cutoff and k-meshes, with no correction. The electrons' responses are plain r²SCAN's. ε∞ is from our DFT code, by perturbation theory on a 3×3×3 mesh, with the cells as VASP had relaxed them. The ions' part of κ is VASP's, with Born charges from a finite field at one k-point. The spectrum is VASP's, of independent electrons on a 3×3×3 mesh, with the empty bands raised by HSE06's shift. Tauc's line is fitted where α is 30,000 to 200,000 per cm, and no gap is given where it ends well below the cells' lowest transitions. The index is at 633 nm, from our DFT code's ε∞, with that spectrum's dispersion.", "check_against_measurements": {"summary": "Against measurements on dense films and bulk glasses of oxides and oxynitrides, this method's mean error, and its root-mean-square error in a change, were: density 1% low and 5% (45 cases); Young's modulus 18% low and 21% (29 cases); index 1% high and 3% (34 cases); dielectric constant κ 3% low and 37% (76 cases); Tauc gap 13% low and 23% (31 cases, and 1 with no value). Over amorphous materials of all sorts, they were 1% high and 2% for 50 bond lengths, and 1% high and 13% for 53 coordination numbers. No formation energy or thermal conductivity was compared. Those cases had ε∞ from VASP's finite field at one k-point, so the index and κ with our DFT code's ε∞ haven't been compared with measurements.", "properties": {"density": {"bar": "met", "least_change_taken_as_resolved": "12%"}, "Young's modulus": {"bar": "missed, with an error in a change of 21% (23% among films), against a bar of 11% and 64% for predicting no change", "least_change_taken_as_resolved": "26%"}, "refractive index": {"bar": "missed, with an error in a change of 4.1% among films, against a bar of 3.5% and 19% for predicting no change", "least_change_taken_as_resolved": "7%"}, "dielectric constant κ": {"bar": "missed, with an error in a change of 37% (45% among films), against a bar of 15% and 90% for predicting no change", "least_change_taken_as_resolved": "57%"}, "mean bond length": {"bar": "missed, with an error in a change of 2.7% among films, against a bar of 2% and 22% for predicting no change", "least_change_taken_as_resolved": "4%"}, "mean coordination number": {"bar": "missed, with an error in a change of 13% (15% among films), against a bar of 10% and 69% for predicting no change", "least_change_taken_as_resolved": "17%"}}}, "atoms_in_the_cell": {"Hf": 10, "In": 16, "O": 61, "Zn": 17}, "density_g_per_cm3": 7.263, "youngs_modulus_gpa": 115.295, "mean_coordination": 5.233, "mean_bond_length_angstrom": 2.093, "formation_energy_ev_per_atom": -2.239, "static_dielectric_constant": 16.555, "refractive_index": 2.133, "bulk_modulus_gpa": 125.965, "shear_modulus_gpa": 42.783, "electronic_dielectric_constant": 4.361, "hse06_gap_between_levels_at_gamma_ev": 2.836, "failures": [], "structure_from_the_learned_potential": {"cubic_cell_side_angstrom": 10.976, "positions_angstrom": {"Hf": [[5.223, 8.051, 0.942], [7.095, 6.55, 6.394], [4.441, 4.358, 1.162], [4.674, 4.235, 8.209], [9.598, 2.06, 0.408], [4.898, 6.862, 3.898], [5.14, 7.83, 8.815], [1.11, 2.07, 4.435], [1.21, 0.12, 0.909], [0.41, 10.102, 6.29]], "In": [[6.402, 0.806, 2.701], [6.577, 2.549, 10.652], [8.282, 4.334, 8.553], [1.612, 8.629, 9.404], [7.703, 10.206, 7.404], [4.301, 10.919, 9.318], [9.778, 4.681, 5.763], [7.741, 5.697, 1.058], [1.218, 4.19, 7.601], [6.712, 2.272, 6.475], [2.462, 7.0, 6.453], [10.303, 10.227, 3.251], [3.462, 1.439, 6.239], [2.946, 9.69, 3.756], [7.466, 8.746, 3.168], [0.022, 7.851, 1.287]], "O": [[5.726, 5.557, 5.299], [1.437, 7.125, 10.949], [3.107, 4.936, 7.032], [6.531, 7.384, 10.395], [1.358, 9.536, 2.292], [6.489, 7.046, 2.307], [5.651, 5.944, 7.976], [4.81, 3.046, 6.427], [4.165, 6.343, 0.665], [8.117, 10.677, 3.684], [3.864, 4.13, 10.003], [3.173, 7.132, 8.682], [1.775, 1.242, 2.579], [8.999, 6.664, 5.449], [2.458, 4.212, 1.664], [0.101, 9.59, 10.947], [2.152, 0.089, 5.293], [4.332, 9.45, 7.871], [7.731, 1.408, 1.094], [9.457, 8.393, 2.671], [0.478, 5.951, 6.534], [2.362, 10.578, 10.165], [4.542, 0.194, 3.6], [6.436, 8.014, 4.834], [6.456, 3.2, 8.541], [8.487, 1.185, 6.764], [6.483, 9.769, 1.537], [8.438, 6.344, 8.104], [10.118, 3.624, 7.65], [0.246, 6.289, 2.828], [3.382, 1.595, 8.331], [8.258, 4.897, 2.913], [1.411, 2.44, 6.438], [6.07, 0.698, 9.914], [4.513, 9.04, 10.389], [3.065, 2.739, 4.392], [10.579, 0.683, 4.802], [9.369, 6.671, 0.207], [10.812, 3.621, 4.316], [0.397, 8.895, 4.667], [9.281, 1.111, 9.665], [1.493, 8.74, 7.236], [5.004, 4.874, 3.029], [6.274, 4.491, 0.339], [4.105, 8.293, 2.638], [8.548, 3.631, 10.453], [6.623, 8.292, 7.4], [10.566, 3.58, 1.257], [1.12, 4.73, 9.62], [8.159, 9.605, 9.426], [3.792, 8.283, 5.269], [7.062, 2.287, 4.267], [2.997, 6.0, 4.452], [0.263, 0.21, 8.053], [0.811, 1.803, 10.677], [4.997, 2.321, 1.523], [7.788, 4.308, 6.364], [5.99, 0.193, 6.487], [9.518, 9.376, 6.696], [10.318, 0.565, 1.634], [10.57, 7.821, 8.982]], "Zn": [[3.926, 4.347, 5.11], [10.01, 10.234, 9.486], [10.339, 7.338, 4.223], [3.643, 1.764, 2.775], [10.125, 4.618, 2.717], [10.07, 7.437, 7.174], [7.295, 10.554, 10.906], [2.805, 5.904, 10.215], [9.935, 1.712, 7.946], [8.665, 1.192, 4.796], [10.848, 6.148, 9.957], [6.732, 4.194, 3.83], [1.966, 5.498, 2.947], [8.395, 7.653, 9.645], [5.14, 9.454, 6.082], [1.634, 1.174, 9.016], [1.251, 3.634, 0.298]]}}, "structure_relaxed_by_dft": {"cubic_cell_side_angstrom": 10.929, "positions_angstrom": {"Hf": [[5.164, 8.041, 0.954], [7.077, 6.533, 6.347], [4.395, 4.309, 1.188], [4.623, 4.152, 8.141], [9.552, 2.103, 0.378], [4.83, 6.833, 3.862], [5.141, 7.77, 8.766], [1.113, 2.034, 4.582], [1.224, 0.141, 0.858], [0.416, 10.059, 6.283]], "In": [[6.347, 0.83, 2.731], [6.54, 2.526, 10.598], [8.209, 4.394, 8.588], [1.578, 8.595, 9.361], [7.708, 10.189, 7.391], [4.276, 10.869, 9.189], [9.738, 4.673, 5.738], [7.686, 5.653, 1.0], [1.178, 4.202, 7.589], [6.793, 2.351, 6.467], [2.458, 6.958, 6.438], [10.281, 10.21, 3.183], [3.912, 1.145, 5.959], [2.774, 9.588, 3.805], [7.437, 8.699, 3.15], [0.033, 7.813, 1.289]], "O": [[5.682, 5.578, 5.27], [1.447, 7.096, 10.905], [3.073, 4.868, 6.994], [6.51, 7.336, 10.375], [1.315, 9.463, 2.214], [6.426, 7.012, 2.305], [5.62, 5.883, 7.93], [4.869, 3.036, 6.35], [4.11, 6.296, 0.752], [8.059, 10.639, 3.636], [3.83, 4.049, 9.962], [3.176, 7.078, 8.645], [1.736, 1.14, 2.619], [8.954, 6.645, 5.387], [2.444, 4.051, 1.721], [0.108, 9.56, 10.866], [2.118, 0.116, 5.352], [4.341, 9.374, 7.775], [7.695, 1.399, 1.074], [9.432, 8.371, 2.689], [0.481, 5.95, 6.476], [2.372, 10.553, 10.084], [4.49, 0.263, 3.858], [6.38, 8.019, 4.821], [6.452, 3.193, 8.515], [8.495, 1.176, 6.725], [6.386, 9.758, 1.564], [8.371, 6.365, 8.064], [9.998, 3.75, 7.682], [0.241, 6.254, 2.816], [3.425, 1.542, 8.065], [8.206, 4.879, 2.869], [1.051, 2.384, 6.568], [6.024, 0.686, 9.853], [4.491, 8.991, 10.314], [3.022, 2.686, 4.486], [10.523, 0.625, 4.773], [9.332, 6.672, 0.236], [10.774, 3.6, 4.304], [0.556, 8.847, 4.629], [9.21, 1.286, 9.529], [1.482, 8.679, 7.222], [4.958, 4.806, 3.054], [6.182, 4.455, 0.323], [4.068, 8.344, 2.65], [8.49, 3.757, 10.516], [6.64, 8.285, 7.38], [10.566, 3.568, 1.241], [1.129, 4.709, 9.593], [8.144, 9.623, 9.414], [3.753, 8.208, 5.247], [7.063, 2.293, 4.25], [2.965, 5.956, 4.421], [0.235, 0.145, 8.055], [0.822, 1.785, 10.54], [4.972, 2.248, 1.592], [7.737, 4.342, 6.302], [5.949, 0.237, 6.451], [9.462, 9.312, 6.584], [10.258, 0.565, 1.543], [10.514, 7.739, 8.95]], "Zn": [[3.933, 4.309, 5.081], [9.949, 10.363, 9.516], [10.356, 7.33, 4.236], [3.546, 1.77, 2.788], [10.066, 4.585, 2.701], [10.027, 7.405, 7.137], [7.231, 10.517, 10.895], [2.807, 5.868, 10.18], [10.028, 1.795, 7.794], [8.64, 1.172, 4.752], [10.792, 6.09, 9.947], [6.716, 4.205, 3.839], [1.913, 5.378, 2.96], [8.418, 7.674, 9.615], [5.218, 9.32, 6.008], [1.686, 1.198, 8.818], [1.296, 3.577, 0.268]]}}, "run_times": ["r²SCAN response to a field in our DFT code, 4 runs (97 to 104 atoms): 34 to 41 s each on one H100."]}